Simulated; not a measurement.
{"formula": "Zr6RuIn2", "space_group": "P-62m", "property": "electric field gradients and quadrupole couplings", "method": {"name": "r²SCAN", "program": "dft", "known_error": "In our tests on 74 crystals, none a known magnet or with a U, 83 quadrupole couplings lay typically 10% from the measured ones, but small ones can be far off, and in four salts with nearly degenerate d orbitals Fe's Mössbauer splittings were mostly 1.6 to 3 times too large."}, "notes": ["The gradients are for atoms at rest. Vzz is the tensor's principal value of largest size. A coupling is the size of eQVzz/h, for the isotope's tabulated quadrupole moment Q (Stone, IAEA, INDC(NDS)-0833, 2021). A site's number counts its element's sites in the structure's order.", "Spin–orbit coupling is left out, which can move the gradients at and beside In. In our tests it moved some heavy elements' by next to nothing, and Bi's in Bi₂Se₃ by over half."], "caution": "Some of these results are doubtful; see the notes after them.", "structure": {"cell": {"a": 8.195, "c": 3.398}, "sites": [["Zr", "3f", 0.391, 0, 0], ["Zr", "3g", 0.7495, 0, 0.5], ["Ru", "1a", 0, 0, 0], ["In", "2d", "1/3", "2/3", 0.5]], "relaxed_in": "r²SCAN", "starting_structure": "a calculated one from the Alexandria database"}, "values": {"sites": {"Zr1": {"Vzz_1e21_V_per_m2": -9.31, "asymmetry": 0.35, "isotope": "91Zr", "quadrupole_coupling_size_MHz": 39.6, "highest_NQR_line_MHz": 11.6}, "Zr2": {"Vzz_1e21_V_per_m2": -2.05, "asymmetry": 0.85, "isotope": "91Zr", "quadrupole_coupling_size_MHz": 8.72, "highest_NQR_line_MHz": 2.37}, "Ru": {"Vzz_1e21_V_per_m2": 16.2, "asymmetry": 0.0, "isotope": "101Ru", "quadrupole_coupling_size_MHz": 180, "highest_NQR_line_MHz": 54.1}, "In": {"Vzz_1e21_V_per_m2": 16.9, "asymmetry": 0.0, "Vzz_axis": "along c (towards a neighbouring In)", "isotope": "115In", "quadrupole_coupling_size_MHz": 315, "highest_NQR_line_MHz": 52.5}}}, "ground_state": {"method": "r²SCAN", "program": "dft", "energy_above_hull_meV_per_atom": 47, "magnetic_order": "ferromagnetic", "kind_of_order_is_decided_in_this_method": false}, "notes_on_the_results": {"notes": ["The run for the nuclei lost most of the crystal's weak moments, so its values aren't those of the magnetic state.", "By Löwdin's projections, In's p orbital along the axis of Vzz holds 0.72 electrons, and the two across it 0.98 each on average. These counts move charge from anions to cations, so they compare only between sites with like neighbours, and to about 0.03 electron. In our tests such counts followed large changes of a gradient, but not always those of about 10%.", "At Zr1, Zr2 and Ru, a coarser mesh of k-points may change the gradient by up to a quarter, or by 0.04 × 10²¹ V/m² where it is small.", "Where the asymmetry is near 1, Vzz's sign and axis say little.", "The remaining notes are on the crystal's structure and ground state.", "The magnetic order is undecided, since the lowest states are too close to rank with confidence. DFT often gives a metal weak moments that the real one lacks, so this one's may not be real."]}, "run_times": {"this_property": ["r²SCAN single point with electric field gradients, 2 runs (9 atoms, spin-polarised): 87 s (1,216 k-points) and 2.8 min (2,400 k-points) on 16 vCPUs (AMD EPYC).", "r²SCAN single point (9 atoms, 540 k-points, spin-polarised): 2.1 min on 4 vCPUs (AMD EPYC).", "Together these used 77 vCPU-minutes."]}}